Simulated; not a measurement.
{"material": "amorphous SiO₂/largely crystalline HfO₂ with an oxide layer of Li, at 10.9×10¹⁴ cations/cm²", "family": "thinner and thicker dipole layers between amorphous silica and largely crystalline hafnia", "design": {"dopant": "Li", "codopant": null, "share": 50, "cations": 12}, "added_cations_1e14_per_cm2": {"Li": 10.88}, "method": "Learned potentials made this structure. NEP89 quenched the two films, and PET-MAD relaxed them, and then, with every mass set to 25 u, melted the middle of the stack at 5000 K, held it at 3200 K for 4.5 ps, cooled it to 1400 K in 9 ps and then to 100 K, and relaxed it. r²SCAN at 500 eV (PAW, Γ point, dipole correction) then relaxed it for up to 12 steps, towards 0.12 eV/Å. Atoms tagged 0 stayed where the potentials put them, and those tagged 2 moved as one body. The undoped stacks' and crystalline oxides' values were calculated beforehand in the DFT code, with the same PAW files. A threshold shift is the vacuum step of a blank, which is the same stack with a layer of HfO₂, less this stack's. The blank's layer has as many cations as this one. What HSE06 adds to the blank is taken from a blank with eight. No cell was tested for whether bonds still join the silica to the hafnia.", "check_against_measurements": "At this dose the method failed its check. With La, Al and Y, mean shifts from the blank were 0.37 V off, where predicting no shift gives 0.29, though the three came out in the measured order. From the stack with no layer, which wasn't the check's zero, they were 0.20 V off. The measured values were interpolated or scaled from other doses, and the other elements and quantities are unchecked at this one. No measured shift was compared for Li.", "limits": "There is no silicon channel, gate metal or fixed charge, and the layer was put at the interface by hand. The potentials have no explicit long-range electrostatics. PET-MAD's energies favour large dipoles more than r²SCAN's do, so it probably exaggerates differences between layers. The slab's free faces can set its gap. The melt's height is fixed by an assumed volume for each oxide, which the added thickness mostly repeats.", "note": "This is one small glass. Its step scatters from glass to glass by 0.6 to 1.2 V, depending on the layer, so only the mean of many is a prediction. A state's shares are as the DFT code divides it among the atoms, and another division would give other shares.", "zero_of_the_shifts": "The blank only adds HfO₂ to HfO₂, which should shift nothing, yet its vacuum step lies 0.41 ± 0.05 V from that of the stack with no layer, for an unknown cause. So the zero of these shifts is unsure by about that much, and those from the blank were mostly more negative than the measured ones.", "threshold_shift_of_all_cells_V": {"mean": -1.073, "standard_error": 0.085, "cells": 125, "mean_from_the_stack_with_no_layer": -0.671}, "r2SCAN": {"vacuum_step_hafnia_less_silica_eV": 0.118, "slab_gap_eV": 4.02, "highest_filled_state_shares": {"Si": 0.0, "O": 0.95, "Hf": 0.05, "Li": 0.0}, "lowest_empty_state_shares": {"Si": 0.24, "O": 0.62, "Hf": 0.08, "Li": 0.06}, "threshold_shift_V": -1.742, "largest_force_left_eV_per_angstrom": 0.054, "dopants": {"Li": {"effective_coordination_number": 3.28, "oxygen_bond_angstrom": 1.96, "share_of_its_oxygens_on_Si": 0.7, "share_of_its_oxygens_on_Hf": 0.64}}, "Si_O_Si_bridges": 36, "oxygens_on_one_Si": 24, "O_O_bonds": 0}, "structure_from_the_learned_potentials": {"cell_angstrom": [10.5, 10.5, 28.0], "elements": "Si Si O O O O Si Si O Si Si Si O O Si O O O O O Si Si Si O Si Si O O Si Si O Si O O O O O Si Si O O O O O O O O O O O Si O Si O O O Si O O O Si O O O O O O O O Si Si O O O O O Hf Hf Hf O O O Hf O O O O O Hf O Hf O Hf O O O O Hf O O Hf O Hf Hf Hf O O Hf Hf O Hf O O O O O Hf O O O O O Hf Hf Hf O Hf O Hf O O O O O O Hf O O O O O Hf O Hf Li O Li Li Li Li O O Li Li Li Li O Li O Li Li O", "tags": "111011101000100000101010100111110001000011100110010010100101111001100101112111111212122221212121122212221112112222121112212121122211112222221121111111111111111111", "positions_angstrom": [[2.035, 10.015, 14.686], [8.354, 0.87, 9.353], [2.27, 5.812, 9.685], [2.651, 1.291, 7.308], [0.399, 10.107, 14.529], [2.461, 8.54, 15.246], [6.55, 7.201, 15.677], [8.625, 1.405, 6.198], [3.366, 6.831, 13.486], [2.862, 2.906, 7.238], [1.826, 6.92, 8.591], [10.411, 3.842, 6.149], [5.677, 7.102, 14.255], [6.499, 3.457, 7.472], [7.624, 4.631, 7.516], [4.256, 3.054, 6.317], [7.015, 5.874, 6.692], [8.949, 10.359, 5.776], [2.84, 10.008, 13.21], [7.37, 8.236, 5.65], [10.246, 3.415, 13.234], [3.783, 0.12, 7.345], [3.511, 4.729, 9.817], [3.461, 9.398, 6.314], [3.132, 0.644, 12.0], [7.291, 8.768, 8.856], [8.755, 1.414, 7.842], [6.971, 6.239, 11.36], [7.61, 7.711, 11.655], [6.616, 5.026, 10.284], [4.654, 0.797, 11.616], [6.756, 3.43, 15.663], [2.096, 7.242, 5.445], [6.136, 8.044, 7.966], [7.091, 1.838, 5.712], [5.287, 9.87, 14.201], [9.135, 4.276, 7.061], [0.604, 6.722, 5.932], [6.324, 7.329, 6.503], [3.176, 3.6, 8.697], [2.384, 1.968, 12.518], [9.956, 2.312, 12.147], [7.549, 1.742, 10.395], [7.843, 4.937, 9.079], [9.776, 2.42, 5.566], [8.035, 8.113, 10.128], [1.585, 8.371, 9.353], [1.421, 3.504, 6.732], [3.222, 7.095, 7.768], [6.626, 3.851, 11.339], [3.409, 7.758, 6.29], [8.639, 8.682, 7.897], [2.184, 7.032, 14.63], [4.869, 7.239, 5.781], [3.745, 8.507, 11.065], [10.0, 7.893, 5.667], [8.78, 8.806, 6.249], [2.151, 0.067, 10.786], [7.026, 10.352, 9.104], [8.867, 7.667, 12.654], [2.694, 3.553, 12.677], [6.601, 4.49, 14.438], [3.746, 3.768, 13.874], [5.224, 0.85, 7.121], [3.758, 9.966, 8.806], [3.326, 4.099, 11.291], [5.071, 5.23, 9.662], [0.204, 5.249, 5.312], [0.657, 6.54, 7.55], [2.861, 9.301, 9.998], [5.748, 2.313, 6.6], [9.643, 0.128, 9.917], [1.242, 4.184, 13.066], [5.918, 2.659, 18.965], [7.793, 2.619, 22.683], [6.399, 8.721, 11.998], [9.547, 8.254, 14.68], [5.443, 4.546, 18.227], [8.946, 4.515, 18.413], [0.658, 7.046, 14.076], [2.533, 0.725, 15.597], [2.543, 6.124, 22.676], [10.432, 7.712, 18.429], [10.235, 2.622, 22.626], [9.202, 4.647, 13.216], [7.795, 6.118, 22.678], [2.536, 9.623, 22.68], [10.188, 7.874, 20.669], [8.94, 7.871, 22.255], [10.245, 8.156, 16.522], [6.353, 9.619, 21.155], [8.911, 2.602, 18.942], [8.94, 0.868, 22.258], [0.106, 1.131, 17.057], [7.466, 4.366, 20.866], [8.868, 6.559, 18.557], [10.278, 2.76, 14.758], [3.687, 0.87, 22.256], [4.939, 0.869, 20.671], [7.468, 0.866, 20.87], [9.393, 0.76, 18.642], [4.939, 7.868, 20.669], [3.687, 7.872, 22.253], [3.689, 4.371, 22.257], [9.428, 1.021, 15.411], [8.102, 6.912, 15.296], [5.207, 3.595, 16.236], [1.103, 6.124, 21.15], [4.637, 8.5, 12.969], [6.402, 5.984, 19.075], [6.353, 6.118, 21.154], [7.467, 7.87, 20.868], [4.939, 4.369, 20.673], [10.19, 0.87, 20.67], [0.308, 9.668, 18.96], [10.236, 6.123, 22.623], [1.87, 4.406, 18.336], [5.262, 0.962, 16.609], [8.229, 0.372, 17.061], [2.217, 7.874, 20.861], [2.218, 0.873, 20.864], [1.405, 2.587, 19.07], [6.352, 2.616, 21.156], [4.569, 5.35, 14.844], [1.1, 9.623, 21.15], [5.649, 6.095, 16.492], [5.264, 0.73, 18.577], [10.231, 9.623, 22.625], [1.104, 2.622, 21.152], [2.542, 2.623, 22.681], [2.532, 3.149, 16.844], [1.25, 6.305, 19.008], [7.429, 2.009, 15.181], [3.363, 0.25, 18.45], [4.978, 9.619, 22.623], [8.94, 4.367, 22.253], [4.984, 2.619, 22.629], [4.986, 6.123, 22.629], [7.788, 9.619, 22.688], [2.218, 4.372, 20.866], [3.661, 5.281, 18.401], [6.538, 10.401, 15.59], [10.19, 4.368, 20.667], [2.063, 1.332, 17.515], [7.063, 7.782, 18.69], [2.651, 5.837, 15.636], [10.19, 6.148, 12.697], [3.776, 7.105, 19.24], [8.532, 5.138, 14.927], [7.319, 4.825, 12.779], [6.49, 8.592, 16.466], [0.082, 4.523, 17.346], [8.327, 2.897, 11.454], [0.202, 0.959, 11.144], [3.953, 2.253, 15.559], [1.125, 3.922, 15.651], [8.377, 9.956, 14.589], [6.284, 10.496, 11.024], [6.391, 9.708, 19.071], [10.06, 8.983, 9.385], [5.826, 2.27, 11.018], [7.655, 4.126, 16.876]]}, "structure_after_r2SCAN": {"cell_angstrom": [10.5, 10.5, 28.0], "elements": "Si Si O O O O Si Si O Si Si Si O O Si O O O O O Si Si Si O Si Si O O Si Si O Si O O O O O Si Si O O O O O O O O O O O Si O Si O O O Si O O O Si O O O O O O O O Si Si O O O O O Hf Hf Hf O O O Hf O O O O O Hf O Hf O Hf O O O O Hf O O Hf O Hf Hf Hf O O Hf Hf O Hf O O O O O Hf O O O O O Hf Hf Hf O Hf O Hf O O O O O O Hf O O O O O Hf O Hf Li O Li Li Li Li O O Li Li Li Li O Li O Li Li O", "tags": "111011101000100000101010100111110001000011100110010010100101111001100101112111111212122221212121122212221112112222121112212121122211112222221121111111111111111111", "positions_angstrom": [[1.969, 10.244, 14.664], [8.33, 0.889, 9.355], [2.26, 5.809, 9.67], [2.651, 1.291, 7.308], [0.344, 10.35, 14.442], [2.385, 8.776, 15.263], [6.497, 7.46, 15.612], [8.625, 1.405, 6.198], [3.312, 7.061, 13.516], [2.862, 2.906, 7.238], [1.826, 6.92, 8.591], [10.411, 3.842, 6.149], [5.649, 7.336, 14.178], [6.499, 3.457, 7.472], [7.624, 4.631, 7.516], [4.256, 3.054, 6.317], [7.015, 5.874, 6.692], [8.949, 10.359, 5.776], [2.787, 10.175, 13.19], [7.37, 8.236, 5.65], [10.225, 3.637, 13.091], [3.783, 0.12, 7.345], [3.526, 4.758, 9.782], [3.461, 9.398, 6.314], [3.071, 0.763, 11.948], [7.291, 8.768, 8.856], [8.755, 1.414, 7.842], [6.903, 6.323, 11.324], [7.547, 7.796, 11.628], [6.595, 5.091, 10.259], [4.595, 0.863, 11.545], [6.694, 3.72, 15.618], [2.096, 7.242, 5.445], [6.136, 8.044, 7.966], [7.091, 1.838, 5.712], [5.289, 10.109, 14.103], [9.135, 4.276, 7.061], [0.604, 6.722, 5.932], [6.324, 7.329, 6.503], [3.176, 3.6, 8.697], [2.358, 2.115, 12.448], [9.953, 2.574, 11.955], [7.493, 1.785, 10.351], [7.843, 4.937, 9.079], [9.776, 2.42, 5.566], [8.06, 8.12, 10.108], [1.568, 8.383, 9.337], [1.421, 3.504, 6.732], [3.222, 7.095, 7.768], [6.616, 3.921, 11.312], [3.409, 7.758, 6.29], [8.639, 8.682, 7.897], [2.11, 7.274, 14.634], [4.869, 7.239, 5.781], [3.671, 8.563, 11.072], [10.0, 7.893, 5.667], [8.78, 8.806, 6.249], [2.106, 0.146, 10.735], [7.026, 10.352, 9.104], [8.794, 7.813, 12.629], [2.679, 3.697, 12.637], [6.527, 4.759, 14.37], [3.691, 3.957, 13.856], [5.224, 0.85, 7.121], [3.758, 9.966, 8.806], [3.403, 4.176, 11.27], [5.074, 5.282, 9.585], [0.204, 5.249, 5.312], [0.657, 6.54, 7.55], [2.816, 9.35, 9.992], [5.748, 2.313, 6.6], [9.617, 0.167, 9.942], [1.233, 4.382, 12.932], [5.842, 3.039, 18.872], [7.707, 3.028, 22.576], [6.344, 8.836, 11.882], [9.484, 8.527, 14.615], [5.38, 4.928, 18.163], [8.912, 4.887, 18.311], [0.602, 7.305, 14.039], [2.449, 0.972, 15.556], [2.457, 6.532, 22.57], [10.348, 8.093, 18.357], [10.149, 3.031, 22.519], [9.183, 4.87, 13.126], [7.709, 6.526, 22.571], [2.45, 10.032, 22.574], [10.103, 8.283, 20.562], [8.854, 8.28, 22.149], [10.157, 8.506, 16.445], [6.267, 10.028, 21.049], [8.822, 2.975, 18.84], [8.854, 1.277, 22.151], [-0.011, 1.508, 16.979], [7.38, 4.774, 20.76], [8.804, 6.923, 18.487], [10.262, 2.963, 14.597], [3.601, 1.279, 22.149], [4.853, 1.278, 20.564], [7.382, 1.275, 20.763], [9.27, 1.126, 18.563], [4.854, 8.277, 20.562], [3.601, 8.28, 22.146], [3.603, 4.78, 22.151], [9.36, 1.293, 15.326], [8.051, 7.176, 15.258], [5.146, 3.889, 16.191], [1.017, 6.532, 21.043], [4.611, 8.711, 12.943], [6.297, 6.412, 18.967], [6.267, 6.526, 21.048], [7.381, 8.279, 20.761], [4.853, 4.778, 20.566], [10.104, 1.279, 20.563], [0.239, 10.07, 18.854], [10.15, 6.532, 22.516], [1.814, 4.793, 18.152], [5.213, 1.268, 16.502], [8.148, 0.653, 16.972], [2.131, 8.283, 20.755], [2.132, 1.282, 20.758], [1.335, 3.007, 18.955], [6.266, 3.025, 21.049], [4.496, 5.59, 14.792], [1.014, 10.032, 21.044], [5.565, 6.373, 16.41], [5.177, 1.125, 18.479], [10.145, 10.032, 22.518], [1.018, 3.031, 21.046], [2.456, 3.032, 22.575], [2.47, 3.448, 16.72], [1.169, 6.682, 18.881], [7.388, 2.313, 15.118], [3.283, 0.633, 18.366], [4.892, 10.028, 22.517], [8.854, 4.776, 22.146], [4.898, 3.028, 22.523], [4.9, 6.532, 22.522], [7.702, 10.028, 22.582], [2.132, 4.781, 20.76], [3.593, 5.654, 18.29], [6.487, 10.668, 15.538], [10.104, 4.777, 20.561], [1.947, 1.679, 17.448], [6.961, 8.199, 18.57], [2.537, 6.051, 15.626], [10.163, 6.389, 12.674], [3.736, 7.5, 19.106], [8.477, 5.412, 14.834], [7.303, 4.916, 12.729], [6.418, 8.852, 16.398], [0.006, 4.876, 17.187], [8.318, 3.034, 11.268], [0.182, 1.12, 11.086], [3.889, 2.529, 15.514], [1.037, 4.188, 15.531], [8.315, 10.225, 14.508], [6.237, 10.581, 10.951], [6.328, 10.118, 18.958], [10.025, 8.996, 9.459], [5.805, 2.335, 11.078], [7.595, 4.467, 16.793]]}, "run_times": ["melt and quench of 2 cells with the learned potential PET-MAD, 64 runs (162 atoms): 2,382 to 5,534 s each on 4 vCPUs (AMD EPYC, Intel Xeon).", "r²SCAN relaxation, 125 runs (162 atoms): 84 to 815 s each on 16 vCPUs (AMD EPYC, Intel Xeon).", "HSE06 single point, 4 runs (162 atoms): 413 to 590 s each on 16 vCPUs (AMD EPYC)."]}